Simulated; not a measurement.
{"formula": "C15H12N4O4", "space_group": "P-1", "property": "relaxed structure and formation energy", "method": {"name": "r²SCAN+rVV10", "program": "dft", "known_error": "On molecular and organic crystals with hydrogen in our tests, none with a Hubbard U, it put 14 formation energies 0.1 eV per atom below their measured enthalpies, and made volumes 5% too small, on average. Its competing phases and elements may have used any of our builds. Put on one zero, their energies agreed within 0.13 meV per atom in nine of ten, but about one magnetic run in fifty ended in another state."}, "notes": ["The hull is built from a list of measured and predicted phases of these elements, in the same method. Most of those were relaxed by a learned potential and then loosely by DFT, which in a few left the potential's cell as it was.", "The formation energy leaves out zero-point energy, which matters with so much hydrogen, and in our tests those of compounds rich in N–H bonds lay 0.06 to 0.19 eV per atom below their measured enthalpies.", "The cohesive energy is relative to free atoms, and not to free molecules.", "An organic compound can lie far above the hull and still keep, since its bonds change only over high barriers.", "The groups are judged by their atoms' distances, and leave out bonds to metals.", "A label such as C1 counts that element's sites, in the structure's order.", "The formation energy is relative to graphite, H₂ molecules, O₂ molecules and N₂ molecules.", "Our list of phases has no other structure of this formula, so none was compared.", "In a crystal of molecules, the gap in r²SCAN+rVV10 was typically 35 to 45% narrower than by G₀W₀ in our tests."], "values": {"formation_energy_eV_per_atom": -0.262, "energy_above_hull_meV_per_atom": 197, "cohesive_energy_eV_per_atom": 5.24, "band_gap_eV": 2.61, "gap_is_direct": false, "least_direct_gap_eV": 2.62, "density_g_per_cm3": 1.63, "volume_Å3_per_atom": 9.07, "magnetic_order": "none", "covalent_groups_of_non_metals_per_formula_unit": {"C10H9N2": 1, "C5H3N2O4": 1}, "dimensions_of_bonding": 0, "is_polar": false, "nearest_neighbours_Å": {"H–N": 1.02, "C–H": 1.08, "C–O": 1.22, "C–N": 1.33, "C–C": 1.35}, "neighbours": {"C1, C7, C8 and C13": "1 H at 1.08 to 1.09 Å, 1 N at 1.33 to 1.34 Å and 1 C at 1.38 to 1.39 Å (N–C–C 120 to 123°)", "C2 and C6": "3 C at 1.40 to 1.48 Å", "C3, C4, C5, C10 and C15": "1 H at 1.08 Å and 2 C at 1.35 to 1.44 Å (C–C–C 119 to 120°)", "C9": "2 O at 1.25 and 1.26 Å (128° apart) and 1 C at 1.52 Å", "C11": "2 C at 1.35 and 1.52 Å and 1 N at 1.36 Å", "C12": "1 O at 1.22 Å and 2 N at 1.37 and 1.38 Å", "C14": "1 O at 1.24 Å, 1 N at 1.38 Å and 1 C at 1.44 Å", "H1, H2, H3, H4, H6, H8, H9, H11 and H12": "1 C at 1.08 to 1.09 Å", "H5": "1 N at 1.02 Å, facing 1 O at 2.08 Å (N–H···O 149°)", "H7": "1 N at 1.10 Å, facing 1 O at 1.45 Å (N–H···O 177°)", "H10": "1 N at 1.05 Å, facing 1 N at 1.75 Å (N–H···N 176°)", "O1, O2, O3 and O4": "1 C at 1.22 to 1.26 Å", "N1, N2 and N4": "1 H at 1.02 to 1.10 Å and 2 C at 1.34 to 1.38 Å (C–N–C 122 to 127°)", "N3": "2 C at 1.33 and 1.34 Å (118° apart)"}, "lowest_mixture_of_other_formulas": [{"formula": "NH4CH2O2N", "space_group": "Ibam", "share_of_atoms": 0.629, "formation_energy_eV_per_atom": -0.731, "structure_is_from": "the Materials Project"}, {"formula": "C", "share_of_atoms": 0.371}], "energy_above_that_mixture_meV_per_atom": 197}, "structure": {"cell": {"a": 7.778, "b": 8.24, "c": 10.601, "alpha": 102.2, "beta": 92.69, "gamma": 105.77}, "sites": [["C", "2i", -0.0028, 0.0826, 0.1976], ["C", "2i", 0.0358, 0.383, 0.2962], ["C", "2i", 0.0974, 0.7039, 0.3803], ["C", "2i", 0.0979, 0.2365, 0.279], ["C", "2i", 0.1293, 0.6338, 0.7721], ["C", "2i", 0.1387, 0.5497, 0.3835], ["C", "2i", 0.1943, 0.8559, 0.4675], ["C", "2i", 0.2256, 0.7915, 0.8508], ["C", "2i", 0.2428, 0.3426, 0.0139], ["C", "2i", 0.2797, 0.5585, 0.4738], ["C", "2i", 0.341, 0.5124, 0.1083], ["C", "2i", 0.3632, 0.8146, 0.1821], ["C", "2i", 0.3704, 0.7172, 0.5551], ["C", "2i", 0.4242, 0.3102, 0.722], ["C", "2i", 0.4858, 0.5267, 0.1903], ["H", "2i", -0.0086, 0.708, 0.3124], ["H", "2i", 0.0406, 0.9663, 0.1776], ["H", "2i", 0.1642, 0.9777, 0.4693], ["H", "2i", 0.1837, 0.5247, 0.7614], ["H", "2i", 0.1577, 0.6322, 0.0542], ["H", "2i", 0.2256, 0.2398, 0.3259], ["H", "2i", 0.2338, 0.0552, 0.9271], ["H", "2i", 0.3143, 0.4441, 0.4869], ["H", "2i", 0.356, 0.8136, 0.9034], ["H", "2i", 0.4335, 0.0556, 0.6688], ["H", "2i", 0.4793, 0.7282, 0.6274], ["H", "2i", 0.469, 0.586, 0.8106], ["O", "2i", 0.0971, 0.3327, 0.9544], ["O", "2i", 0.2944, 0.2837, 0.6408], ["O", "2i", 0.3237, 0.2275, 0.0062], ["O", "2i", 0.3145, 0.9419, 0.1744], ["N", "2i", 0.1608, 0.9281, 0.8642], ["N", "2i", 0.2775, 0.6504, 0.107], ["N", "2i", 0.3286, 0.8634, 0.5537], ["N", "2i", 0.4937, 0.1759, 0.7337]], "relaxed_in": "r²SCAN+rVV10", "before_relaxation": {"source": "a measured one from the Crystallography Open Database", "space_group": "P-1", "cell": {"a": 7.867, "b": 8.472, "c": 10.867, "alpha": 104.15, "beta": 93.29, "gamma": 105.36}, "sites": [["C", "2i", 0.0003, 0.0788, 0.209], ["C", "2i", 0.0397, 0.3757, 0.2994], ["C", "2i", 0.0957, 0.6918, 0.3818], ["C", "2i", 0.0971, 0.2331, 0.2899], ["C", "2i", 0.1174, 0.6456, 0.7765], ["C", "2i", 0.1404, 0.5449, 0.3867], ["C", "2i", 0.1907, 0.8453, 0.467], ["C", "2i", 0.2089, 0.8037, 0.8546], ["C", "2i", 0.2393, 0.3464, 0.011], ["C", "2i", 0.2798, 0.5621, 0.478], ["C", "2i", 0.3414, 0.5132, 0.1084], ["C", "2i", 0.3656, 0.8111, 0.1862], ["C", "2i", 0.3673, 0.7218, 0.5577], ["C", "2i", 0.4246, 0.3126, 0.7216], ["C", "2i", 0.483, 0.5262, 0.188], ["H", "2i", 0.0016, 0.6869, 0.3209], ["H", "2i", 0.0422, 0.9822, 0.2036], ["H", "2i", 0.1581, 0.9443, 0.4628], ["H", "2i", 0.1616, 0.5511, 0.7745], ["H", "2i", 0.173, 0.641, 0.064], ["H", "2i", 0.2042, 0.2416, 0.3395], ["H", "2i", 0.22, 0.067, 0.92], ["H", "2i", 0.3148, 0.4655, 0.4858], ["H", "2i", 0.3171, 0.8175, 0.9052], ["H", "2i", 0.436, 0.081, 0.676], ["H", "2i", 0.4639, 0.7316, 0.6185], ["H", "2i", 0.4767, 0.5707, 0.8146], ["O", "2i", 0.1018, 0.341, 0.9485], ["O", "2i", 0.2977, 0.2883, 0.6412], ["O", "2i", 0.3134, 0.2286, 0.006], ["O", "2i", 0.3184, 0.9358, 0.1822], ["N", "2i", 0.1479, 0.9378, 0.8604], ["N", "2i", 0.2796, 0.6495, 0.1086], ["N", "2i", 0.3241, 0.8621, 0.554], ["N", "2i", 0.4918, 0.1806, 0.7316]]}}, "measured": ["Measured at 150 K: a = 7.867 Å, b = 8.472 Å, c = 10.867 Å, α = 104.15°, β = 93.29° and γ = 105.36° (Nichol and Clegg, Crystal Growth & Design, 2009; COD 4509207). The relaxed volume is 5.4% smaller. In the measured cell, the relaxed fractional coordinates put every atom but H within 0.19 Å of its measured place, and every H within 0.33 Å. A measured place of H is often rough, above all where it was found with X-rays, which hardly see H and put it too near the atom that it is bonded to."], "notes_on_the_results": {"notes": ["DFT reaches this structure both by itself and after a learned potential has taken the relaxation's first steps. No distortion of lower symmetry was looked for, except any that an order of spins or orbitals brings, so the crystal may be unstable against one.", "Its volume ends 5% smaller than in the measured structure from which it began. The calculation leaves out thermal and zero-point expansion.", "The strongest bonds, judged by their lengths, form separate C₁₀H₉N₂ and C₅H₃O₄N₂ groups, and the shortest contact between those is H–O at 1.45 Å. Between atoms other than H it is O–N at 2.55 Å.", "No moments survive from a start with parallel spins.", "The band gap is indirect, from the zone-boundary point k = (0, 0, 0.5) to a point near k = (−0.3, 0.28, 0.35). At their nearest, the two edges' k-points lie 0.30 Å⁻¹ apart. The least direct gap lies at the zone-boundary point k = (0, 0, 0.5). Here k is in the reciprocal axes of the conventional cell."]}, "run_times": {"relaxation_and_ground_state": ["The learned potential PET-MAD, first guess at the structure, which DFT may not use (70 atoms): 60 s on 4 vCPUs (AMD EPYC).", "r²SCAN+rVV10 single point, 2 runs (70 atoms, 18 k-points, spin-polarised): 15 to 18 s each on 16 vCPUs (AMD EPYC).", "r²SCAN+rVV10 relaxation, 4 runs (70 atoms): from 14 s (18 k-points, 2 steps) to 80 s (18 k-points, 14 steps) on 16 vCPUs, summing to 2.6 min.", "r²SCAN+rVV10 single point with band energies, 3 runs (70 atoms, 18 k-points): from 14 s (bands at 30 k-points) to 23 s (bands at 95 k-points) on 16 vCPUs (AMD EPYC), summing to 57 s.", "Together these used 69 vCPU-minutes."]}}